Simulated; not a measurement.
{"formula": "C16H14N6O", "space_group": "P-1", "property": "band gap", "method": {"name": "HSE06, without phonons or spin–orbit coupling, but for the values that name the coupling", "program": "dft", "known_error": "In our tests on crystals of molecules or rare-gas atoms, HSE06's gap was 2 to 4.6 eV narrower than our G₀W₀'s and 3.8 narrower than one measured band gap, though 0.3 above one edge of absorption."}, "notes": ["Coordinates of k are in the reciprocal axes of the conventional cell."], "values": {"band_gap_eV": 4.81, "gap_type": "indirect", "valence_top_at": "Γ", "conduction_bottom_at": "zone-boundary point k = (0.5, −0.5, 0)", "least_direct_gap_eV": 4.85, "least_direct_gap_at": "Γ", "band_gap_with_spin_orbit_eV": 4.81}, "structure": {"cell": {"a": 8.434, "b": 8.546, "c": 10.611, "alpha": 97.58, "beta": 91.41, "gamma": 109.47}, "sites": [["C", "2i", 0.0095, 0.4427, 0.2256], ["C", "2i", 0.0362, 0.6974, 0.7136], ["C", "2i", 0.0364, 0.1764, 0.9196], ["C", "2i", 0.0422, 0.3087, 0.4056], ["C", "2i", 0.1376, 0.5898, 0.2795], ["C", "2i", 0.174, 0.4538, 0.4582], ["C", "2i", 0.176, 0.7413, 0.2104], ["C", "2i", 0.1851, 0.1507, 0.8912], ["C", "2i", 0.2104, 0.1873, 0.7665], ["C", "2i", 0.2208, 0.5929, 0.395], ["C", "2i", 0.2663, 0.0412, 0.3254], ["C", "2i", 0.298, 0.579, 0.0452], ["C", "2i", 0.3862, 0.6211, 0.9405], ["C", "2i", 0.3903, 0.7852, 0.9316], ["C", "2i", 0.4189, 0.1527, 0.3795], ["C", "2i", 0.4687, 0.9375, 0.635], ["H", "2i", 0.0341, 0.8376, -0.003], ["H", "2i", 0.0294, 0.1998, 0.5556], ["H", "2i", 0.0581, 0.5609, 0.8637], ["H", "2i", 0.1367, 0.8109, 0.7551], ["H", "2i", 0.1439, 0.0537, 0.3166], ["H", "2i", 0.2345, 0.4594, 0.5509], ["H", "2i", 0.264, 0.111, 0.9523], ["H", "2i", 0.2653, 0.4675, 0.0896], ["H", "2i", 0.3134, 0.183, 0.7092], ["H", "2i", 0.3216, 0.7052, 0.4366], ["H", "2i", 0.3364, 0.8983, 0.6041], ["H", "2i", 0.439, 0.5432, 0.8794], ["H", "2i", 0.4431, 0.2804, 0.4234], ["H", "2i", 0.4498, 0.866, 0.8637], ["O", "2i", 0.0152, 0.8271, 0.5353], ["N", "2i", 0.0181, 0.7723, 0.184], ["N", "2i", 0.0871, 0.233, 0.7209], ["N", "2i", 0.2508, 0.7124, 0.0907], ["N", "2i", 0.2932, 0.8956, 0.2838], ["N", "2i", 0.3097, 0.8412, 0.023], ["N", "2i", 0.4551, 0.907, 0.3056]], "relaxed_in": "r²SCAN+rVV10", "starting_structure": "a measured one from the Crystallography Open Database"}, "ground_state": {"method": "r²SCAN+rVV10", "program": "dft", "energy_above_hull_meV_per_atom": 283, "band_gap_eV": 3.96, "magnetic_order": "none"}, "notes_on_the_results": {"notes": ["Spin–orbit coupling doesn't change the gap in r²SCAN on this structure, and so is taken not to change HSE06's."]}, "run_times": {"this_property": ["HSE06 single point with band energies (74 atoms, 8 k-points, bands at 5 k-points): 63 s on 32 vCPUs (Intel Xeon).", "r²SCAN single point, 2 runs (74 atoms): 10 s (18 k-points) and 54 s (64 k-points) on 16 vCPUs.", "r²SCAN single point with band energies, 2 runs (74 atoms, 18 k-points): 21 s (bands at 38 k-points) and 22 s (bands at 64 k-points) on 16 vCPUs (AMD EPYC).", "r²SCAN+SOC single point with band energies (74 atoms, 18 k-points, with a search for the band edges over many further k-points): 28 s on 16 vCPUs (AMD EPYC).", "Together these used 70 vCPU-minutes.", "Of these, the runs added for a study of the band edges with spin–orbit coupling (methods run: r²SCAN, r²SCAN+SOC) used 36 vCPU-minutes.", "A calculation may also rest on runs that weren't added for it."]}}